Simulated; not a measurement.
{"series": "Loss of OMe from Sc(OMe)Z2 as a radical, in the gas", "what_changes": "the ligand Z, which stays", "about": "These values are gathered from the members' own records, and the series may have further members that aren't given here. A pair of members is compared in the methods that have both. The methods disagree on it if two put it in opposite orders, each by more than any stated margin, and it's otherwise too close to tell if one is within that margin. Signs are counted likewise. A percentage is null where the mean size is within the margin. Agreement between methods doesn't show that they're right.", "quantities": [{"quantity": "the reaction's enthalpy at 298 K, in kJ/mol", "methods_and_checks": ["Single points, in Gaussian bases, on PBE0-D3(BJ) structures, with shared vibrational and spin–orbit terms. CCSD(T) is in a triple-zeta basis, with MP2's correction to quadruple zeta. A member may never have been made. The check that follows covers only the members that are marked as within it. On 30 measured transition metals' bond enthalpies (nearly all to F, Cl or methyl, and none of them to Zr or Hf), ωB97M-V is off by a mean of 18 kJ/mol (4.8%), and passes the marks that were set beforehand."], "members": [{"member": "ScCp2(OMe) (Z = Cp)", "note": "ωB97M-V's reaction energy is 28 kJ/mol below CCSD(T)'s 474 (both electronic), so the main value is unsure.", "ωB97M-V": 428.1, "PBE0-D3(BJ)": 414.9, "r²SCAN-D4": 424.4, "ωB97M(2)": 448.9, "CCSD(T)": 456.5}, {"member": "ScCl2(OMe) (Z = Cl)", "note": "ωB97M-V's reaction energy is 27 kJ/mol below CCSD(T)'s 517 (both electronic), so the main value is unsure.", "ωB97M-V": 475.5, "PBE0-D3(BJ)": 467.3, "r²SCAN-D4": 471.4, "ωB97M(2)": 490.7, "CCSD(T)": 502.9}, {"member": "Sc(OMe)3 (Z = OMe, methoxo)", "ωB97M-V": 468.3, "PBE0-D3(BJ)": 449.2, "r²SCAN-D4": 450.5, "ωB97M(2)": 466.9, "CCSD(T)": 486.2}], "agreement": {"margin": 4.0, "all methods": {"on_each_member's_sign": {"agree": 3, "disagree": 0}, "on_each_pair's_order": {"agree": 3, "disagree": 0}}, "PBE0-D3(BJ) against ωB97M-V": {"on_each_member's_sign": {"agree": 3, "disagree": 0}, "on_each_pair's_order": {"agree": 3, "disagree": 0}, "mean_difference": -13.5, "mean_absolute_difference_as_percent_of_the_mean_size": 3.0, "mean_absolute_difference_in_changes_between_members_as_percent_of_their_mean_size": 23.0}, "r²SCAN-D4 against ωB97M-V": {"on_each_member's_sign": {"agree": 3, "disagree": 0}, "on_each_pair's_order": {"agree": 3, "disagree": 0}, "mean_difference": -8.53, "mean_absolute_difference_as_percent_of_the_mean_size": 1.9, "mean_absolute_difference_in_changes_between_members_as_percent_of_their_mean_size": 29.7}, "ωB97M(2) against ωB97M-V": {"on_each_member's_sign": {"agree": 3, "disagree": 0}, "on_each_pair's_order": {"agree": 3, "disagree": 0}, "mean_difference": 11.5, "mean_absolute_difference_as_percent_of_the_mean_size": 2.7, "mean_absolute_difference_in_changes_between_members_as_percent_of_their_mean_size": 46.8}, "CCSD(T) against ωB97M-V": {"on_each_member's_sign": {"agree": 3, "disagree": 0}, "on_each_pair's_order": {"agree": 3, "disagree": 0}, "mean_difference": 24.6, "mean_absolute_difference_as_percent_of_the_mean_size": 5.4, "mean_absolute_difference_in_changes_between_members_as_percent_of_their_mean_size": 22.2}}}, {"quantity": "the length of the bond that breaks, in Å", "methods_and_checks": ["Relaxed in PBE0-D3(BJ), in the DFT code. On 33 measured gas-phase bond lengths, PBE0-D3(BJ) is off by a mean of 0.009 Å (0.5%), and passes the marks that were set beforehand."], "members": [{"member": "ScCp2(OMe) (Z = Cp)", "PBE0-D3(BJ)": 1.887}, {"member": "ScCl2(OMe) (Z = Cl)", "PBE0-D3(BJ)": 1.817}, {"member": "Sc(OMe)3 (Z = OMe, methoxo)", "PBE0-D3(BJ)": 1.87}]}]}